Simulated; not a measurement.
{"formula": "Li3N", "space_group": "P6/mmm", "property": "relaxed structure and ground state", "method": {"name": "PBEsol", "program": "VASP 6.6.1", "in_general": "The crystal is relaxed with density functional theory in VASP, a plane-wave PAW code, using PBEsol, a GGA functional, with spin. DFT starts from a learned potential's guess (PET-MAD or PET-OMat) where that lies near the starting structure, and from the starting structure too where the guess goes far. A few collinear magnetic orders are tried wherever a moment survives, and the relaxation keeps the starting symmetry unless such an order lowers it. All this is at 0 K, for perfectly ordered crystals, without zero-point energy, spin–orbit coupling, a Hubbard U or long-range dispersion forces. VASP gives the energies, forces and stresses, and our own optimiser moves the atoms and the cell, with the stress corrected for the finite cutoff."}, "structure": {"cell": {"a": 3.609, "c": 3.848}, "sites": [["Li", "1a", 0, 0, 0], ["Li", "2d", "1/3", "2/3", 0.5], ["N", "1b", 0, 0, 0.5]], "relaxed_in": "PBEsol", "starting_structure": "a measured one from the Crystallography Open Database", "before_relaxation": {"space_group": "P6/mmm", "cell": {"a": 3.677, "c": 3.88}, "sites": [["Li", "1a", 0, 0, 0], ["Li", "2d", "1/3", "2/3", 0.5], ["N", "1b", 0, 0, 0.5]]}}, "values": {"volume_Å3_per_atom": 10.85, "density_g_per_cm3": 1.33, "formation_energy_eV_per_atom": -0.411, "band_gap_eV": 1.07, "least_direct_gap_eV": 1.28, "magnetic_order": "none"}, "measured": ["Measured at an unlisted temperature: a = 3.677 Å and c = 3.880 Å (Cabana et al., Inorganic Chemistry, 2004; COD 4311893). The relaxed volume is 4.5% smaller."], "notes_on_the_results": {"notes": ["Relaxed Li₃N: space group P6/mmm, 4 atoms in the primitive cell, 10.85 Å³ per atom, 1.33 g/cm³", "Neighbours: Li1 has 2 N at 1.92 Å (180° apart). Li2 has 3 N at 2.08 Å and 3 Li at 2.08 Å. N has 8 Li (2 at 1.92 and 6 at 2.08 Å) [NLi₈ hexagonal bipyramid].", "Formation energy: −0.411 eV per atom, from bcc Li (space group Im-3m) and N₂ molecules.", "Magnetism: no moments survive from a start with parallel spins.", "Band gap (PBEsol): 1.07 eV, indirect, from A to Γ. The least direct gap is 1.28 eV, at Γ."]}, "run_times": {"this_calculation": ["VASP, PBEsol single point, 2 runs (4 atoms): 5 s (8×8×8 k-mesh) and 6 s (5×5×5 k-mesh, spin-polarised, light settings) on 16 vCPUs (Intel Xeon).", "The learned potential PET-OMat, finite-difference Hessian to precondition DFT's relaxation (4 atoms): 6 s on 4 vCPUs (AMD EPYC).", "VASP, PBEsol relaxation (4 atoms, 5×5×5 k-mesh, 3 steps): 17 s on 16 vCPUs (AMD EPYC).", "VASP, PBEsol single point with band energies (4 atoms, 294 k-points, bands at 140 k-points): 10 s on 16 vCPUs (Intel Xeon).", "Together these used 11 vCPU-minutes."]}}